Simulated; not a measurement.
{"formula": "YScO3", "space_group": "P6_3cm", "property": "pair of antisites", "of": {"defect": "Sc and Y on each other's sites", "charge": 0}, "method": {"name": "r²SCAN supercell, relaxed in a fixed cell", "program": "dft", "known_error": "It wasn't checked against measurement; in our tests larger cells changed it by up to 0.52 eV, and may change it by more where the two atoms aren't neighbours or leave their sites."}, "notes": ["Two nearby atoms of unlike elements, from among Sc and Y, were exchanged in a supercell of 90 atoms that repeats every 10.7 Å, and all atoms were relaxed in the fixed cell.", "Only the neutral defect was calculated, though in a crystal with a gap a charged one may cost less.", "An element's sites are numbered in the order in which the structure lists them.", "The remaining notes are on the crystal's structure and ground state.", "The gap in r²SCAN is typically 20 to 30% too narrow, by our tests."], "caution": "The crystal's structure or ground state is in some doubt; see the notes after the results.", "values": {"energy_to_exchange_two_nearby_atoms_eV": 0.96}, "structure": {"cell": {"a": 6.168, "c": 12.178}, "sites": [["Y", "2a", 0, 0, 0], ["Y", "4b", "1/3", "2/3", 0.0382], ["Sc", "6c", 0.3337, 0, 0.2726], ["O", "2a", 0, 0, 0.2979], ["O", "4b", "1/3", "2/3", 0.2532], ["O", "6c", 0.3081, 0, 0.105], ["O", "6c", 0.3588, 0, 0.4392]], "relaxed_in": "r²SCAN", "starting_structure": "a calculated one from the Materials Project"}, "ground_state": {"method": "r²SCAN", "program": "dft", "energy_above_hull_meV_per_atom": 24, "magnetic_order": "none"}, "notes_on_the_results": {"notes": ["The cheapest pair is Sc–Y2 (3.52 Å), whose exchange takes 0.96 eV.", "The mean distance to the atoms that were nearest to each site goes from 2.06 to 2.17 Å with Y on Sc's site (5 O) and from 2.30 to 2.18 Å with Sc on Y2's site (6 O).", "The crystal's gap in r²SCAN is 3.68 eV, and the swap leaves no level deep in it, and no free electrons or holes.", "A learned potential (PET-OMat) gave DFT its first guesses, and found no other low minimum by pushing the atoms around this pair, leaving aside any in which it goes back. Also relaxed: Sc–Y2 (3.83 Å), 0.01 eV higher; Sc–Y1 (3.45 Å), 0.09 eV higher; Sc–Y1 (3.91 Å), 0.10 eV higher.", "The remaining notes are on the crystal's structure and ground state.", "Another structure of this formula, one from the Materials Project in space group Pnma, lies 9 meV per atom below the crystal."]}, "run_times": {"this_property": ["The learned potential PET-OMat, relaxations of a supercell with an antisite pair (90 atoms, 4 defect positions): 41 s on 16 vCPUs (Intel Xeon).", "r²SCAN relaxation in a fixed cell, 5 runs (90 atoms, 2×2×2 k-mesh): from 17 s (4 steps) to 67 s (5 steps) on 16 vCPUs, summing to 3.4 min.", "r²SCAN single point, 12 runs (90 atoms): from 26 s (2×2×2 k-mesh, spin-polarised) to 1.9 min (3×3×3 k-mesh) on 16 vCPUs, summing to 11 min.", "r²SCAN single point, 2 runs (30 atoms): 9 s (24 k-points) and 15 s (81 k-points) on 4 vCPUs (AMD EPYC).", "Together these used 4.1 vCPU-hours.", "Its runs, timed or not, include those on the perfect crystal."]}}